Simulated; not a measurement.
{"formula": "Fe2B7", "space_group": "Pbam", "property": "magnetic ground state among collinear orders", "method": {"name": "r²SCAN", "program": "dft", "known_error": "On metals of V to Ni other than oxides and halides in our tests, it told rightly whether a magnet has a net moment or is an antiferromagnet in 82 of 96, made strong magnets' net moments 14% too large on average, and gave moments to 13 of 22 that have no magnetic order."}, "notes": ["The moments are spins alone, and a site's is that within a sphere whose radius is about 0.4 of its atom's shortest bond.", "A label such as Fe1 counts that element's sites, in the structure's order.", "The measured crystal that matches it was made under high pressure, and may be only metastable at normal pressure.", "r²SCAN puts the magnetic metals Cr, Fe and Co too low in energy beside many of their compounds, so one that has been made can seem unstable, most of all where that element is among its competing phases.", "r²SCAN can give a metal moments that are too large, or that the real one lacks, and can choose the wrong order."], "caution": "Some of these results are doubtful; see the notes after them.", "structure": {"cell": {"a": 10.579, "b": 16.984, "c": 2.867}, "sites": [["Fe", "4g", 0.0319, 0.2216, 0], ["Fe", "4g", 0.11, 0.9667, 0], ["Fe", "4h", 0.1784, 0.6215, 0.5], ["Fe", "4h", 0.2336, 0.3843, 0.5], ["B", "4g", 0.0573, 0.5537, 0], ["B", "4g", 0.1004, 0.4451, 0], ["B", "4g", 0.1383, 0.838, 0], ["B", "4g", 0.1444, 0.7195, 0], ["B", "4g", 0.2078, 0.1792, 0], ["B", "4g", 0.2124, 0.2884, 0], ["B", "4g", 0.2116, 0.5222, 0], ["B", "4h", 0.0254, 0.3992, 0.5], ["B", "4h", 0.0375, 0.0478, 0.5], ["B", "4h", 0.0445, 0.7008, 0.5], ["B", "4h", 0.0534, 0.8685, 0.5], ["B", "4h", 0.1082, 0.302, 0.5], ["B", "4h", 0.124, 0.1403, 0.5], ["B", "4h", 0.194, 0.0367, 0.5]], "relaxed_in": "r²SCAN", "starting_structure": "a measured one from the Crystallography Open Database"}, "values": {"magnetic_order": "antiferromagnetic", "kind_of_order_is_decided_in_this_method": false, "net_moment_μB_per_formula_unit": 0.0, "site_moments_μB": {"Fe1": [0.75, -0.75], "Fe2": [1.25, -1.25], "Fe3": [0.76, -0.76], "Fe4": [1.21, -1.21]}, "list_of_orders": [{"order": "spins opposed in none of the Fe2–Fe2 pairs at 2.53 Å, none of the Fe2–Fe4 pairs at 2.57 Å, all of the Fe1–Fe2 pairs at 3.52 Å, all of the Fe1–Fe3 pairs at 3.75 Å and all at 3.78 Å", "energy_meV_per_magnetic_atom": -13.3}, {"order": "the ground state's order (spins opposed in none of the Fe2–Fe2 pairs at 2.53 Å, all of the Fe2–Fe4 pairs at 2.57 Å, all of the Fe1–Fe2 pairs at 3.52 Å, all of the Fe1–Fe3 pairs at 3.75 Å and none at 3.78 Å)", "energy_meV_per_magnetic_atom": -11.6}, {"order": "spins opposed in none of the Fe2–Fe2 pairs at 2.53 Å, all of the Fe2–Fe4 pairs at 2.57 Å, none of the Fe1–Fe2 pairs at 3.52 Å, all of the Fe1–Fe3 pairs at 3.75 Å and all at 3.78 Å", "energy_meV_per_magnetic_atom": -9.5}, {"order": "spins opposed in all of the Fe2–Fe2 pairs at 2.53 Å, none of the Fe2–Fe4 pairs at 2.57 Å, all of the Fe1–Fe2 pairs at 3.52 Å, all of the Fe1–Fe3 pairs at 3.75 Å and all at 3.78 Å", "energy_meV_per_magnetic_atom": -5.5}, {"order": "parallel spins", "energy_meV_per_magnetic_atom": 0}]}, "ground_state": {"method": "r²SCAN", "program": "dft", "energy_above_hull_meV_per_atom": 15}, "notes_on_the_results": {"notes": ["By their coarse meshes of k-points, the list's energies can be several meV off.", "The magnetic order is undecided, since the lowest states are too close to rank with confidence. One of them has a net moment of 1.1 μB per formula unit, and the values are for another. Spins are opposed in all of the Fe2–Fe4 pairs at 2.60 Å and in none of the Fe1–Fe1 pairs at 2.87 Å. The spins form (010) layers 1.0 to 1.7 Å apart, two up and two down.", "This is the lowest state found from 99 collinear starts. The list's distances and energies, per Fe, are from rougher runs with fewer k-points, on the structure relaxed from parallel spins. With the two compared states relaxed and with the full k-points, this state lies 27 meV per Fe below parallel spins. The order that is lowest in the list ends 13.2 meV per Fe above this one. The list leaves out further states, from −9.4 up.", "This order ends lower than in the list, after a relaxation that shifts atoms by up to 0.10 Å."]}}